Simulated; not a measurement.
{"formula": "RuRh2Al8", "space_group": "Immm", "property": "plasma frequency and Fermi velocity", "method": {"name": "r²SCAN", "program": "The DFT code and BoltzTraP2 26.3.1", "known_error": "In our tests on 28 metals, its plasma frequencies missed the measured ones by 13% in the median and were mostly too high, most of all in the magnets Fe and FeSn, at 1.7 and 2.6 times the measured."}, "notes": ["BoltzTraP2 interpolated the bands from 560 irreducible k-points. The sums over the Fermi surface are at 300 K, without spin–orbit coupling. The plasma frequency is Drude's, unscreened. All electrons are taken to have one mean free path λ, which isn't calculated. Correlations that make electrons heavier are left out."], "values": {"plasma_frequency_eV": 3.63, "rms_fermi_velocity_1e5_m_per_s": 5.31, "resistivity_times_mean_free_path_1e-16_ohm_m2": 21.4, "lowest_plasma_frequency_eV": 2.96, "highest_plasma_frequency_eV": 4.27, "resistivity_times_mean_free_path_along_best_axis_1e-16_ohm_m2": 18.0, "resistivity_times_mean_free_path_along_worst_axis_1e-16_ohm_m2": 29.0}, "structure": {"cell": {"a": 4.071, "b": 7.325, "c": 10.861}, "sites": [["Ru", "2a", 0, 0, 0], ["Rh", "4i", 0, 0, 0.3011], ["Al", "4h", 0, 0.1859, 0.5], ["Al", "4j", 0.5, 0, 0.1404], ["Al", "8l", 0, 0.2802, 0.1599]], "relaxed_in": "r²SCAN", "starting_structure": "a calculated one from the Alexandria database"}, "ground_state": {"method": "r²SCAN", "program": "dft", "energy_above_hull_meV_per_atom": 70, "magnetic_order": "none"}, "notes_on_the_results": {"notes": ["The plasma frequency is 4.27 eV along a, 3.52 along c and 2.96 along b, with a root mean square of 3.63. On their own k-mesh, these sums have 0.26 states per eV and atom at the Fermi level.", "The resistivity times λ is 18.0 × 10⁻¹⁶ Ω m² along a, 20.0 along c and 29.0 along b, with a harmonic mean of 21.4."]}, "run_times": {"this_property": ["r²SCAN single point with band energies, 5 runs (11 atoms, 288 k-points): from 4 s (bands at 98 k-points) to 10 s (bands at 320 k-points) on 16 vCPUs (AMD EPYC), summing to 39 s.", "BoltzTraP2, band interpolation and Boltzmann transport, 3 runs (11 atoms, 5 bands): from 5 s (98 irreducible k-points) to 6 s (560 irreducible k-points) on 4 vCPUs (AMD EPYC), summing to 16 s.", "Together these used 11 vCPU-minutes."]}}